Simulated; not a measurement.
{"formula": "Pd12AuIn3", "space_group": "P4/mmm", "property": "optical response and colour of a metal", "method": {"name": "r²SCAN", "program": "dft", "known_error": "In our tests on 21 metals, its reflectance near 633 nm missed the measured one by 4 percentage points in the median, but by 19 to 28 in copper, TiN and AuAl₂, and in an earlier test by 38 in VN."}, "notes": ["The spectrum is that of independent particles, without local fields or spin–orbit coupling. The free electrons' damping isn't calculated, but taken as 0.1 eV. The transitions between bands are smeared by 0.1 eV, and their lifetimes, which would smooth peaks and dips, are left out.", "A reflectance is a flat surface's at normal incidence, and the colour is that of its mirror reflection in daylight. They and ε are means over polarisations. The film is free-standing and has that mean ε, and the sunlight is AM1.5G. The sphere is far smaller than the wavelength, and a value for a range is a mean over photon energy.", "The lowest plasmon is taken as the first energy at which ε₁ rises through zero with an ε₂ under 2, or under 5 if that zero is sharp."], "values": {"unscreened_plasma_energy_of_free_electrons_eV": 4.05, "least_unscreened_plasma_energy_over_polarisations_eV": 3.69, "polarisation_of_plasmon_and_onset": "across c", "lowest_plasmon_eV": null, "interband_onset_eV": null, "reflectance_percent": {"450 nm": 56, "550 nm": 60, "633 nm": 62, "650 nm": 62}, "permittivity_at_633_nm": {"ε1": -7.7, "ε2": 18}, "interband_ε2": {"0.5 eV": 144, "0.75 eV": 72, "1 eV": 37, "1.25 eV": 26, "1.5 eV": 25, "2 eV": 18, "3 eV": 10, "5 eV": 5.6}, "plasmonic_quality_−ε1/ε2_at_633_nm": 0.42, "colour_CIELAB": {"L*": 82, "a*": -1, "b*": 4, "C*": 4}, "sunlight_absorbed_by_an_opaque_piece_percent": 34, "daylight_through_a_10_nm_film_percent": 26, "width_of_hyperbolic_range_eV": 0.0, "absorption_of_a_small_sphere_in_water_um2_per_um3": {"400 to 700 nm": 19, "700 to 1350 nm": 4.6}, "mean_interband_ε2_from_800_to_2500_nm": 52}, "structure": {"cell": {"a": 4.007, "c": 15.796}, "sites": [["Pd", "1a", 0, 0, 0], ["Pd", "1b", 0, 0, 0.5], ["Pd", "2g", 0, 0, 0.248], ["Pd", "4i", 0, 0.5, 0.1242], ["Pd", "4i", 0, 0.5, 0.3739], ["Au", "1c", 0.5, 0.5, 0], ["In", "1d", 0.5, 0.5, 0.5], ["In", "2h", 0.5, 0.5, 0.249]], "relaxed_in": "r²SCAN", "starting_structure": "a calculated one from the Alexandria database"}, "ground_state": {"method": "r²SCAN", "program": "dft", "energy_above_hull_meV_per_atom": 21, "magnetic_order": "none"}, "notes_on_the_results": {"notes": ["The free electrons' plasma energy is 4.05 eV (4.2 across c and 3.7 along c). The plasmon is given for light polarised across c, where the crystal conducts best. That polarisation's ε₁ first rises through zero at 6.55 eV, but with an ε₂ of 3.4 that is too damped to count as a plasmon. With such a loss a zero counts only if its width is under a fifth of its energy, and this one's width is 4.92 eV. That polarisation has no plasmon up to 24 eV.", "For light polarised across c, the ε₂ of the transitions between bands is already over 1 at 0.3 eV, the lowest energy that is looked at, so no onset is given.", "The absorption of a small sphere of it in water has no strong, clear peak between 0.5 and 5 eV, but rises to 87 μm² per μm³ by 5 eV. The sphere's plasmon needs ε₁ near −3.5 and a small ε₂.", "From 6.56 eV to 6.95 eV, ε₁ is negative for one polarisation and positive for another. But to count as hyperbolic it has to be larger in size than ε₂ in both, and no such range is 0.05 eV wide. Within that stretch it comes nearest at 6.68 eV, where ε is 0.10 + 3.5i across c and −0.15 + 3.5i along c."]}, "run_times": {"this_property": ["r²SCAN single point with independent-particle optics (16 atoms, 256 k-points, 128-point k-mesh for the optics, 276 bands, k·p interpolation between the k-points): 3.1 min on 4 vCPUs (AMD EPYC)."]}}